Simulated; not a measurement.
{"material": "amorphous Hf₀.₈Ba₀.₂O₁.₈ on InP", "family": "amorphous insulators on silicon, germanium and other cubic channels", "design": {"channel": "InP", "host": "Hf", "guest": "Ba", "share": 0.2, "nitrogen": 0}, "what": "one cell of amorphous Hf₀.₈Ba₀.₂O₁.₈", "formula": "Ba7Hf28O63", "method": "Quenched from the melt with the learned potential PET-MAD, which also gave the vibrations, and relaxed with its cell in r²SCAN (our DFT code). The gap with vibrations is from one snapshot, so its difference from the gap at rest is noisy. A gap is at Γ. It passes over one filled level for every 20 anions, and up to as many empty ones that are spread over fewer than ten atoms. The optical permittivity is from r²SCAN in VASP.", "check_against_measurements": {"summary": "This method failed its check, against internal photoemission from one group on 12 channels and photoemission from seven groups on silicon. Between channels, a change in the insulator's conduction edge over the channel's valence edge was 0.68 eV off (root mean square), where 0.5 was allowed and predicting no change gives 0.70. A change of insulator was 0.69 eV off for electrons, against 0.64, and 0.87 for holes, against 0.92. Without silica, both were about twice as far off as predicting no change. Against internal photoemission, the conduction edges of insulators other than silica lay 0.5 eV too low on silicon, on average, and 0.5 eV too high on germanium. Barriers for holes were 0.7 eV too high on average, and Al₂O₃'s and HfO₂'s on silicon 0.9 to 2.3 eV too high. Nine of the alloy channels weren't compared, SiGe among them. The channel's gap, which the barrier for electrons subtracts, is unchecked, as are the density, the permittivity and the bonds.", "properties": {}}, "caveats": ["By our own rule, a cell is partly crystallised if its cations' strongest Bragg peak is over half a perfect crystal's. Glassy ones have 0.15 to 0.4 of it, and some lie between.", "The hybrid's gaps of these glasses can miss those of real films by about 2 eV either way. Silica's is 9.9 eV against a measured 8.9 (Afanas'ev and Stesmans, 2000)."], "quench_ps": 13.8, "partly_crystallised": false, "density_g_cm3": 8.014, "optical_permittivity_zz": 3.775, "gap_ev": {"r2scan": 4.387, "hse06": 5.397, "dielectric_dependent_pbe0": 6.284, "dielectric_dependent_pbe0_with_vibrations": 6.06}, "cations": {"Ba": {"anions_around": 6.571, "median_bond_angstrom": 2.745}, "Hf": {"anions_around": 6.25, "median_bond_angstrom": 2.105}}, "largest_force_left_ev_angstrom": 0.044, "structure_from_learned_potential": {"lattice_angstrom": [[11.311, 0.0, 0.0], [0.0, 11.311, 0.0], [0.0, 0.0, 11.311]], "sites_fractional": [["Ba", 0.8087, 0.8604, 0.4348], ["O", 0.7376, 0.1287, 0.7676], ["O", 0.7535, 0.7895, 0.7074], ["O", 0.2412, 0.0345, 0.3349], ["Hf", 0.8879, 0.1092, 0.8642], ["Hf", 0.6007, 0.3926, 0.021], ["Hf", 0.331, 0.0487, 0.4964], ["Hf", 0.1304, 0.5209, 0.9294], ["O", 0.627, 0.9569, 0.602], ["O", 0.3949, 0.9903, 0.6631], ["O", 0.56, 0.393, 0.1892], ["Hf", 0.2653, 0.4638, 0.2496], ["O", 0.5687, 0.8452, 0.8754], ["O", 0.165, 0.3333, 0.9448], ["O", 0.9236, 0.112, 0.0386], ["Hf", 0.3061, 0.2885, 0.0463], ["Hf", 0.8476, 0.4355, 0.8624], ["O", 0.0909, 0.62, 0.5941], ["Ba", 0.1437, 0.2681, 0.7295], ["Hf", 0.5502, 0.0708, 0.0367], ["O", 0.4179, 0.1913, 0.4407], ["O", 0.4085, 0.8924, 0.4378], ["O", 0.2027, 0.887, 0.1386], ["O", 0.6965, 0.9804, 0.0838], ["Hf", 0.6936, 0.629, 0.6349], ["Ba", 0.0718, 0.1901, 0.3693], ["O", 0.6643, 0.2099, 0.0594], ["O", 0.973, 0.4612, 0.0155], ["Hf", 0.2057, 0.4937, 0.5154], ["Ba", 0.213, 0.7807, 0.3426], ["Ba", 0.5535, 0.5778, 0.3372], ["O", 0.1789, 0.1591, 0.0952], ["O", 0.9907, 0.8514, 0.9978], ["O", 0.3092, 0.5985, 0.6174], ["Hf", 0.4897, 0.8466, 0.5808], ["Hf", 0.2854, 0.0365, 0.1626], ["O", 0.3564, 0.4553, 0.4046], ["Hf", 0.9493, 0.5072, 0.6223], ["O", 0.1935, 0.8579, 0.5657], ["O", 0.731, 0.5141, 0.9975], ["Hf", 0.0628, 0.9779, 0.6224], ["O", 0.8728, 0.9931, 0.2427], ["O", 0.0469, 0.3931, 0.5265], ["O", 0.1795, 0.106, 0.5632], ["O", 0.0326, 0.4675, 0.7855], ["Hf", 0.4341, 0.5492, 0.7521], ["Hf", 0.5652, 0.2339, 0.793], ["O", 0.8562, 0.7496, 0.2293], ["O", 0.3515, 0.6229, 0.2266], ["O", 0.3445, 0.2932, 0.2199], ["O", 0.8251, 0.5882, 0.5204], ["O", 0.5423, 0.6895, 0.0991], ["Hf", 0.4586, 0.3533, 0.5512], ["O", 0.6098, 0.7299, 0.5145], ["Hf", 0.5194, 0.2487, 0.2961], ["Hf", 0.9048, 0.7688, 0.8274], ["O", 0.4618, 0.0924, 0.1899], ["O", 0.0011, 0.8255, 0.6897], ["O", 0.1472, 0.5526, 0.3525], ["O", 0.5384, 0.061, 0.8489], ["O", 0.931, 0.2799, 0.8952], ["O", 0.4448, 0.3704, 0.7498], ["O", 0.3736, 0.0144, 0.9971], ["O", 0.9447, 0.0277, 0.5087], ["O", 0.0779, 0.6885, 0.8521], ["Hf", 0.8508, 0.8695, 0.1079], ["O", 0.397, 0.7667, 0.718], ["Hf", 0.6343, 0.6756, 0.9539], ["Ba", 0.9409, 0.5358, 0.2311], ["O", 0.4942, 0.524, 0.9504], ["Hf", 0.3772, 0.6297, 0.05], ["O", 0.834, 0.3853, 0.6843], ["Hf", 0.0196, 0.2806, 0.0628], ["O", 0.5629, 0.2254, 0.6231], ["O", 0.2814, 0.3503, 0.5839], ["O", 0.349, 0.7811, 0.9664], ["Hf", 0.3938, 0.912, 0.8406], ["O", 0.2121, 0.8816, 0.8198], ["O", 0.4638, 0.2578, 0.9662], ["Hf", 0.6778, 0.9475, 0.7701], ["O", 0.8352, 0.9388, 0.8542], ["O", 0.8448, 0.5997, 0.7722], ["O", 0.7893, 0.749, 0.9785], ["O", 0.0236, 0.0803, 0.7625], ["O", 0.6815, 0.3451, 0.8611], ["O", 0.2833, 0.5727, 0.85], ["O", 0.5937, 0.6248, 0.7852], ["Ba", 0.7604, 0.2166, 0.5324], ["O", 0.9007, 0.2746, 0.2028], ["O", 0.5845, 0.3559, 0.4208], ["Hf", 0.7907, 0.1348, 0.1765], ["O", 0.543, 0.5141, 0.5961], ["O", 0.6754, 0.1596, 0.3086], ["Hf", 0.1953, 0.7333, 0.6945], ["O", 0.3014, 0.4622, 0.0662], ["O", 0.1177, 0.3701, 0.1921], ["Hf", 0.1615, 0.8064, 0.9822], ["O", 0.1691, 0.6463, 0.0614]]}, "structure_after_r2scan": {"lattice_angstrom": [[11.219, 0.146, -0.322], [0.146, 11.427, 0.076], [-0.322, 0.076, 11.272]], "sites_fractional": [["Ba", 0.8158, 0.8471, 0.4743], ["O", 0.7356, 0.1319, 0.7647], ["O", 0.7375, 0.7876, 0.7202], ["O", 0.2451, 0.0384, 0.3299], ["Hf", 0.8928, 0.1078, 0.8634], ["Hf", 0.6064, 0.3933, 0.0222], ["Hf", 0.3395, 0.0509, 0.4927], ["Hf", 0.1318, 0.5212, 0.926], ["O", 0.6228, 0.9529, 0.5957], ["O", 0.3996, 0.9801, 0.668], ["O", 0.5818, 0.3915, 0.1918], ["Hf", 0.2625, 0.4703, 0.245], ["O", 0.5674, 0.8458, 0.8774], ["O", 0.1649, 0.3343, 0.9405], ["O", 0.9322, 0.117, 0.0372], ["Hf", 0.3109, 0.2924, 0.0481], ["Hf", 0.8422, 0.4413, 0.862], ["O", 0.0874, 0.6156, 0.5929], ["Ba", 0.1502, 0.2651, 0.7269], ["Hf", 0.5527, 0.0707, 0.0379], ["O", 0.4236, 0.1892, 0.4338], ["O", 0.4007, 0.8872, 0.442], ["O", 0.2113, 0.8864, 0.1325], ["O", 0.7024, 0.9814, 0.0962], ["Hf", 0.6936, 0.6091, 0.6468], ["Ba", 0.0633, 0.1777, 0.3729], ["O", 0.6676, 0.2071, 0.0528], ["O", 0.9758, 0.463, 0.0071], ["Hf", 0.1961, 0.4906, 0.5068], ["Ba", 0.1967, 0.7849, 0.3395], ["Ba", 0.5571, 0.5742, 0.3454], ["O", 0.1884, 0.1624, 0.0908], ["O", 0.993, 0.8537, 0.9984], ["O", 0.3085, 0.588, 0.6088], ["Hf", 0.4894, 0.8355, 0.5848], ["Hf", 0.2912, 0.0339, 0.1592], ["O", 0.3525, 0.4588, 0.4061], ["Hf", 0.9473, 0.5119, 0.6187], ["O", 0.178, 0.8407, 0.5659], ["O", 0.7353, 0.5131, 0.0033], ["Hf", 0.0707, 0.9726, 0.6342], ["O", 0.9, 0.0031, 0.2412], ["O", 0.0296, 0.3955, 0.5214], ["O", 0.1897, 0.0942, 0.566], ["O", 0.0264, 0.4622, 0.7799], ["Hf", 0.4348, 0.5442, 0.7524], ["Hf", 0.565, 0.2348, 0.7958], ["O", 0.8842, 0.7571, 0.2416], ["O", 0.3546, 0.6223, 0.2268], ["O", 0.3606, 0.3123, 0.2185], ["O", 0.8245, 0.6138, 0.5248], ["O", 0.55, 0.6822, 0.1027], ["Hf", 0.4506, 0.3519, 0.5481], ["O", 0.6009, 0.7162, 0.523], ["Hf", 0.5294, 0.2504, 0.2962], ["Hf", 0.8986, 0.7747, 0.8298], ["O", 0.4634, 0.1007, 0.187], ["O", 0.9703, 0.8388, 0.6843], ["O", 0.1395, 0.5553, 0.343], ["O", 0.5414, 0.0645, 0.8528], ["O", 0.9242, 0.281, 0.8847], ["O", 0.4334, 0.3668, 0.745], ["O", 0.3778, 0.0076, 0.9945], ["O", 0.9493, 0.0359, 0.5183], ["O", 0.0755, 0.6915, 0.8449], ["Hf", 0.8631, 0.8733, 0.1178], ["O", 0.3929, 0.7558, 0.7186], ["Hf", 0.639, 0.6799, 0.958], ["Ba", 0.9273, 0.5341, 0.2171], ["O", 0.49, 0.5208, 0.951], ["Hf", 0.3814, 0.6281, 0.0527], ["O", 0.7964, 0.429, 0.6741], ["Hf", 0.0234, 0.2815, 0.0569], ["O", 0.5554, 0.2222, 0.6261], ["O", 0.269, 0.3383, 0.5646], ["O", 0.3489, 0.7748, 0.9615], ["Hf", 0.3912, 0.9065, 0.8394], ["O", 0.2055, 0.8805, 0.8093], ["O", 0.4621, 0.2605, 0.9656], ["Hf", 0.67, 0.9524, 0.7697], ["O", 0.8269, 0.9437, 0.8623], ["O", 0.8456, 0.6076, 0.7872], ["O", 0.7927, 0.7513, 0.9917], ["O", 0.0313, 0.0808, 0.7706], ["O", 0.6791, 0.3502, 0.8607], ["O", 0.2737, 0.5718, 0.8331], ["O", 0.5945, 0.6192, 0.7924], ["Ba", 0.7578, 0.2175, 0.5402], ["O", 0.9035, 0.2807, 0.1918], ["O", 0.5835, 0.354, 0.4273], ["Hf", 0.8003, 0.1379, 0.1755], ["O", 0.5414, 0.5053, 0.6032], ["O", 0.6918, 0.1654, 0.3095], ["Hf", 0.1998, 0.7175, 0.6961], ["O", 0.2952, 0.4674, 0.058], ["O", 0.1231, 0.3685, 0.1867], ["Hf", 0.1619, 0.807, 0.9764], ["O", 0.1716, 0.6487, 0.0557]]}, "run_times": ["r²SCAN and HSE06 on the channel's crystal in our DFT code (8 atoms): 28 s on 16 vCPUs (AMD EPYC).", "melt, quench and vibrations of the glass with PET-MAD, 6 runs (98 atoms): 853 to 956 s each on 4 vCPUs (Intel Xeon).", "r²SCAN relaxation of the glass in our DFT code, 6 runs (98 atoms): 169 to 1,075 s each on 16 vCPUs (AMD EPYC, Intel Xeon).", "levels of the glass in our DFT code, once with HSE06 and twice with dielectric-dependent PBE0, 6 runs (98 atoms): 490 to 875 s each on 16 vCPUs (AMD EPYC, Intel Xeon).", "melt and quench of the insulator on the channel with PET-MAD, 10 runs (240 atoms): 676 to 1,256 s each on 16 vCPUs (AMD EPYC, Intel Xeon).", "r²SCAN relaxation of the stack in our DFT code, 10 runs (240 atoms): 362 to 948 s each on 16 vCPUs (AMD EPYC, Intel Xeon)."]}